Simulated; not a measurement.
{"formula": "CuScHfSe4", "space_group": "Imma", "property": "point defect", "of": {"defect": "Sc vacancy"}, "method": {"name": "HSE06 supercell at one k-point, with the atoms held where r²SCAN left them after a search in PBEsol, and corrected for its size", "program": "VASP 6.6.1, with our DFT code for the band gap and the permittivities, and pydefect 0.10.1 for the correction", "known_error": "This sort of defect wasn't checked systematically, but donors' levels deeper than 0.1 eV were 0.3 eV from measured ones on average, and anion vacancies' 0.5 eV; those tests had no host whose gap r²SCAN closes."}, "notes": ["Charges from +1 to −3 were calculated, in a supercell of 56 atoms whose images lie 10.9 Å apart. There, at one mean-value k-point, away from Γ, VASP relaxed 20 defect structures with PBEsol, and then, with r²SCAN, the best at each charge that the defect held. A relaxation stops, often at its first step in the second functional, once it is predicted to gain under 4 meV more in the first or 8 meV in the second, and that gain is counted. One that runs out of steps may have up to 50 meV left. The size correction (after Kumagai and Oba) uses a static permittivity of 19 to 32 by axis, from our DFT code's perturbation theory with r²SCAN. That functional gives this crystal next to no gap, so the permittivity is a rough one, from a coarse k-mesh that avoids the points of high symmetry.", "Only the nearest neighbours are listed, so longer bonds may be left out.", "The values leave out spin–orbit coupling.", "The remaining notes are on the crystal's structure and ground state.", "r²SCAN puts Cu's and Ag's filled d levels too high, so such a compound's gap is typically 0.6 to 1.1 eV too narrow, and can close."], "caution": "Some of these results are doubtful; see the notes after them.", "values": {"host_band_gap_eV": 0.59}, "structure": {"cell": {"a": 7.692, "b": 7.707, "c": 10.906}, "sites": [["Cu", "4e", 0, 0.25, 0.6198], ["Sc", "4a", 0, 0, 0], ["Hf", "4c", 0.25, 0.25, 0.25], ["Se", "8h", 0, 0.0066, 0.2494], ["Se", "8i", 0.2443, 0.25, 0.0062]], "relaxed_in": "r²SCAN", "starting_structure": "a calculated one from the Alexandria database"}, "ground_state": {"method": "r²SCAN", "program": "our DFT code", "energy_above_hull_meV_per_atom": 0, "magnetic_order": "none"}, "notes_on_the_results": {"notes": ["VASP then ran HSE06 on four of the defect's structures and on the perfect cell, with the atoms held. Those are the states that were stable in r²SCAN or might become so, and the hybrid hasn't tested any other charge. The valence-band top is the perfect cell's highest level, moved by r²SCAN's step from its k-point to the true top, and the gap of 0.6 eV is HSE06's by our DFT code.", "As the Fermi level rises through the gap, the defect's charge seems to go from +1 to −3. (+1/−3) isn't settled: at a charge of 0, a further hole may well be held like the one before it, but this method can't show by how much. The charge of +1 may not be stable at all, since the state at a charge of −2 may lie lower.", "Counting from the valence-band top, the study from r²SCAN's energies, in the same gap, has (0/−1) not settled; (−1/−2) not settled; (−2/−3) not settled. Not all of that study's levels are settled.", "At a charge of −3, its 6 nearest Se (at first 2.69 to 2.72 Å away) move about 0.05 Å outwards. At a charge of +1, one Se atom nearby moves 2.1 Å towards the site, and then has 2 Se at 2.43 to 2.49 Å.", "In HSE06 some of the charge is in a band at a charge of −2, so that state is left out.", "At a charge of −1 or above, the vacancy's holes can bond the anions around it in many ways. So further starting structures brought those anions together, or moved one towards the empty site. The most promising new structures, if any, were also relaxed in r²SCAN, and count where it finds them clearly lower. A still lower one isn't ruled out. Not every starting structure settled in the search for a distortion that traps a hole at a charge of −3, so a lower state at a charge of −2 may have been missed.", "These further numbers aren't settled. A state at a charge of −2 isn't counted, since some of the charge is in a band. If it is counted, then by HSE06's own states, at +1, −1, −2 and −3, (−1/−2) lies 0.25 eV inside the valence band, (+1/−2) lies 0.11 eV above the valence-band top and (−2/−3) lies 0.19 eV above the valence-band top. The energy of so spread a hole depends on the cell. At its one k-point, the perfect crystal's highest filled level lies 0.22 eV below the valence-band top, and the hole gains up to 0.10 eV by exchange with itself.", "The study in r²SCAN has these doubts, which the hybrid hasn't tested. With the Fermi level at the valence-band top, Cu on Sc's site and a distant vacancy of Cu together cost 1.0 eV less, so there this vacancy may turn into such a pair.", "In r²SCAN the crystal's bands meet or nearly do, so its step to the valence-band top is rough."]}, "run_times": {"this_property": ["Our DFT code, r²SCAN single point (14 atoms, 3×3×3 k-mesh): 18 s on 4 vCPUs (Intel Xeon).", "Our DFT code, HSE06 single point, 2 runs (14 atoms, 48 k-points): 1.9 to 3.6 min each on 16 vCPUs (Intel Xeon).", "Our DFT code, HSE06 single point with band energies (14 atoms, 48 k-points, bands at 4 k-points): 4.6 min on 16 vCPUs (Intel Xeon).", "Our DFT code, r²SCAN single point with band energies (14 atoms, 4×4×4 k-mesh, bands at 4 k-points): 27 s on 4 vCPUs (Intel Xeon).", "Our DFT code, r²SCAN DFPT permittivity and Born charges with their ground state (14 atoms, 3×3×3 k-mesh): 7.3 min on 16 vCPUs (Intel Xeon).", "Our DFT code, r²SCAN DFPT Γ-point phonons with their ground state (14 atoms, 3×3×3 k-mesh): 34 min on 16 vCPUs (Intel Xeon).", "pydefect, finite-size charge corrections, 26 runs: 1 to 3 s each on 4 vCPUs, summing to 59 s.", "Its runs, timed or not, include those on the perfect crystal, and the semilocal search for the defect's structures."]}}